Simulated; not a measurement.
{"formula": "KAsTeO6", "space_group": "P312", "property": "effective masses", "method": {"name": "r²SCAN without spin–orbit coupling or phonons, as the bare bands' conductivity masses, averaged over each edge's carriers at 300 K", "program": "The DFT code and BoltzTraP2 26.3.1", "known_error": "We have no test on bands as narrow as its holes', whose masses depend strongly on the functional, and whose real carriers often hop as small polarons, while in our tests the electrons' masses of 12 semiconductors were 8% off HSE06's."}, "notes": ["A carrier's mass is the harmonic mean over directions.", "The distance to the next band is the least at one k-point, among the states within 0.1 eV of the edge.", "Coordinates of k are in the reciprocal axes of the conventional cell.", "The remaining notes are on the crystal's structure and ground state.", "The gap in r²SCAN is typically 20 to 30% too narrow, by our tests."], "caution": "Some of these results are doubtful; see the notes after them.", "structure": {"cell": {"a": 5.017, "c": 6.048}, "sites": [["K", "1a", 0, 0, 0], ["As", "1d", "1/3", "2/3", 0.5], ["Te", "1f", "2/3", "1/3", 0.5], ["O", "6l", 0.0132, 0.3881, 0.6758]], "relaxed_in": "r²SCAN", "starting_structure": "a calculated one from the Alexandria database"}, "values": {"electron_mass_mₑ": 0.56, "electron_masses_by_direction_mₑ": {"in the ab plane": 0.45, "along c": 1.1}, "electron_density_of_states_mass_mₑ": 0.59, "effective_density_of_conduction_states_at_300_K_per_cm3": 1.1e+19, "conduction_bottom_at": "Γ", "distance_to_the_next_conduction_band_eV": 2.27, "hole_mass_mₑ": 14, "hole_masses_by_direction_mₑ": {"in the ab plane": 11, "along c": 30}, "hole_density_of_states_mass_mₑ": 25, "effective_density_of_valence_states_at_300_K_per_cm3": 3.2e+21, "valence_top_at": "near k = (0.67, −0.33, 0.33)", "distance_to_the_next_valence_band_eV": 0.01}, "ground_state": {"method": "r²SCAN", "program": "dft", "energy_above_hull_meV_per_atom": 0, "magnetic_order": "none"}, "notes_on_the_results": {"notes": ["HSE06 puts the valence top near k = (0.5, −0.25, 0.33), so the holes' masses may differ from these."]}, "run_times": {"this_property": ["r²SCAN single point with band energies, 3 runs (9 atoms, 81 k-points): from 6 s (bands at 1 k-point) to 12 s (bands at 43 k-points) on 4 vCPUs, summing to 25 s.", "r²SCAN single point with band energies, 3 runs (9 atoms, 81 k-points): from 7 s (bands at 266 k-points) to 17 s (bands at 320 k-points) on 16 vCPUs, summing to 33 s.", "BoltzTraP2, band interpolation and Boltzmann transport (9 atoms, 6 bands, 324 irreducible k-points): 12 s on 4 vCPUs (Intel Xeon).", "Together these used 11 vCPU-minutes."]}}